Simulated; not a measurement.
{"formula": "Cu5O2(AsO4)2", "space_group": "P-1", "property": "band gap", "method": {"name": "HSE06, without phonons or spin–orbit coupling", "program": "dft", "known_error": "In our tests on nine magnetic oxides of copper, HSE06's gap was always wider than the measured one, by 1.4 eV on average."}, "notes": ["Whether the gap is direct is judged in the zone of the magnetic cell, which is twice as large as the crystal's primitive cell and folds its bands.", "Excitations within a partly filled d shell can absorb light far below this gap.", "The remaining notes are on the crystal's structure and ground state.", "r²SCAN can choose the wrong magnetic order, or give one to a crystal that really has none."], "structure": {"cell": {"a": 5.133, "b": 6.236, "c": 6.3, "alpha": 100.51, "beta": 96.12, "gamma": 95.13}, "sites": [["Cu", "1a", 0, 0, 0], ["Cu", "2i", 0.1396, 0.6632, 0.2206], ["Cu", "2i", 0.2586, 0.1238, 0.5563], ["As", "2i", 0.4088, 0.6636, 0.7716], ["O", "2i", 0.0174, 0.9424, 0.2849], ["O", "2i", 0.1962, 0.436, 0.6655], ["O", "2i", 0.2838, 0.3902, 0.1508], ["O", "2i", 0.2924, 0.8079, 0.9912], ["O", "2i", 0.4215, 0.8164, 0.5723]], "relaxed_in": "r²SCAN", "starting_structure": "a calculated one from the Materials Project"}, "values": {"band_gap_eV": 3.08, "gap_type": "indirect", "least_direct_gap_eV": 3.29, "sizes_of_the_largest_moments_within_atomic_spheres_μB": {"Cu": 0.74, "O": 0.15}}, "ground_state": {"method": "r²SCAN", "program": "dft", "energy_above_hull_meV_per_atom": 15, "band_gap_eV": 0.76, "magnetic_order": "antiferromagnetic"}, "run_times": {"this_property": ["HSE06 single point with band energies (34 atoms, 24 k-points, bands at 2 k-points, spin-polarised): 68 s on 32 vCPUs (AMD EPYC)."]}}